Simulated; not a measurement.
{"formula": "K2LiPuBr6", "space_group": "P2_1/c", "property": "electric field gradients and quadrupole couplings", "method": {"name": "r²SCAN+U (U = 1 eV on Pu)", "program": "dft", "known_error": "In our tests on 74 crystals, none a known magnet or with a U, 83 quadrupole couplings lay typically 10% from the measured ones, but small ones can be far off, and in four salts with nearly degenerate d orbitals Fe's Mössbauer splittings were mostly 1.6 to 3 times too large."}, "notes": ["The gradients are for atoms at rest. Vzz is the tensor's principal value of largest size. A coupling is the size of eQVzz/h, for the isotope's tabulated quadrupole moment Q (Stone, IAEA, INDC(NDS)-0833, 2021). A site's number counts its element's sites in the structure's order.", "Spin–orbit coupling is left out, which can move the gradients at and beside Pu. In our tests it moved some heavy elements' by next to nothing, and Bi's in Bi₂Se₃ by over half.", "The gradients are those of the magnetic state, whose order, uneven filling of the orbitals or slight distortion can give a site a gradient or an asymmetry that the structure's symmetry forbids. Where it makes a site's atoms differ, the largest is given. An NQR line leaves out the hyperfine field of that order, which would split it.", "The remaining notes are on the crystal's structure and ground state.", "With spin–orbit coupling a gap in r²SCAN+U is usually too narrow, so it needn't be nearer the real one than the gap without.", "r²SCAN+U can choose the wrong magnetic order, or give one to a crystal that really has none."], "caution": "The crystal's structure or ground state is in some doubt; see the notes after the results.", "values": {"sites": {"K": {"Vzz_1e21_V_per_m2": -0.64, "asymmetry": 0.25, "isotope": "39K", "quadrupole_coupling_size_MHz": 0.937, "highest_NQR_line_MHz": 0.474}, "Li": {"Vzz_1e21_V_per_m2": -0.014, "asymmetry": 0.75, "isotope": "7Li", "quadrupole_coupling_size_MHz": 0.014, "highest_NQR_line_MHz": 0.007}, "Pu": {"Vzz_1e21_V_per_m2": null}, "Br1": {"Vzz_1e21_V_per_m2": 7.14, "asymmetry": 0.26, "Vzz_axis": "at 17° to its shortest bond (to Li)", "isotope": "79Br", "quadrupole_coupling_size_MHz": 53.3, "highest_NQR_line_MHz": 26.9}, "Br2": {"Vzz_1e21_V_per_m2": 9.98, "asymmetry": 0.17, "Vzz_axis": "towards a neighbouring Pu", "isotope": "79Br", "quadrupole_coupling_size_MHz": 74.5, "highest_NQR_line_MHz": 37.4}, "Br3": {"Vzz_1e21_V_per_m2": 9.59, "asymmetry": 0.37, "Vzz_axis": "towards a neighbouring Pu", "isotope": "79Br", "quadrupole_coupling_size_MHz": 71.6, "highest_NQR_line_MHz": 36.6}}}, "structure": {"cell": {"a": 7.53, "b": 7.925, "c": 13.088, "beta": 124.35}, "sites": [["K", "4e", 0.2209, 0.0765, 0.7466], ["Li", "2a", 0, 0, 0], ["Pu", "2d", 0.5, 0, 0.5], ["Br", "4e", 0.1383, 0.2027, 0.4488], ["Br", "4e", 0.2553, 0.6958, 0.4508], ["Br", "4e", 0.3428, 0.0235, 0.2434]], "relaxed_in": "r²SCAN+U (U = 1 eV on Pu)", "starting_structure": "a calculated one from the Alexandria database"}, "ground_state": {"method": "r²SCAN+U", "program": "dft", "energy_above_hull_meV_per_atom": 24, "magnetic_order": "ferromagnetic", "kind_of_order_is_decided_in_this_method": false}, "notes_on_the_results": {"notes": ["In 10²¹ V/m², Vzz comes out as +6.21 (asymmetry 0.38) at Pu. That isn't given as a value, since the f shell may be partly filled, and this calculation can't be relied on for which of its orbitals are filled.", "By Löwdin's projections, Br1's p orbital along the axis of Vzz holds 1.80 electrons, and the two across it 1.87 each on average; Br2's p orbital along the axis of Vzz holds 1.78 electrons, and the two across it 1.88 each on average; Br3's p orbital along the axis of Vzz holds 1.78 electrons, and the two across it 1.88 each on average. These counts move charge from anions to cations, so they compare only between sites with like neighbours, and to about 0.03 electron. In our tests an imbalance of under 0.2 electron followed the gradient poorly.", "The remaining notes are on the crystal's structure and ground state.", "The ground state's moments on plutonium are the spins alone, without the orbital moments that spin–orbit coupling brings. The real moments on plutonium, and their order, may be quite different, or they may vanish.", "The magnetic order is undecided, since the lowest states are too close to rank with confidence. The spins lie 7.5 Å or more apart and hardly couple, so they would be paramagnetic at all but the lowest temperatures.", "The electrons with a U may settle in several states, and this is the lowest that a search found in this cell."]}, "run_times": {"this_property": ["r²SCAN+U single point with electric field gradients (20 atoms, 72 k-points, spin-polarised): 82 s on 16 vCPUs (Intel Xeon).", "r²SCAN+U single point (20 atoms, 72 k-points, spin-polarised): 94 s on 16 vCPUs (Intel Xeon).", "Together these used 47 vCPU-minutes."]}}